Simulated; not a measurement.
{"formula": "Zr2Cu", "space_group": "I4/mmm", "property": "thermal expansion", "method": {"name": "the quasi-harmonic approximation to first order (Grüneisen's relation), by finite displacements in r²SCAN", "program": "The DFT code for the forces and stresses, with our own scripts for the phonons and their sums", "known_error": "In our test of r²SCAN on 24 metals, mostly elements, the mean coefficient near 300 K was typically 10% from the measured one, and nine in ten were within 27%, while along an axis r²SCAN and PBEsol differed by up to 7 × 10⁻⁶/K in seven metals, and by 17 in a layered one."}, "notes": ["The phonons are frozen waves at 9 special wavevectors, in supercells of up to 12 atoms, with the crystal pulled and pushed by up to 0.8%.", "The modes and the stiffness are kept as at 0 K, so above 300 K a real crystal's coefficient usually rises further than these do.", "The full quasi-harmonic approximation, which lets the crystal soften as it swells and here, as a simplification, takes each frequency as a straight line in the strain, is no surer than the first order.", "The listed modes are at the volume of 0 K, and their Grüneisen parameters are for pressure from all sides. A single mode's is less sure than a group's, above all at a low frequency.", "In a metal the axes are much less sure than their mean.", "Left out are defects, melting and other changes of phase, and any anharmonicity beyond the modes' shift with strain.", "A mean coefficient is over the directions, and at one temperature unless a range is named. The bulk moduli are Reuss's bound. Those at 0 and 300 K are the static lattice's at those temperatures' volumes, so they have only the softening that comes from swelling. The modes are grouped by frequency, and their Grüneisen parameters are weighted by heat capacity. Those, the thermal pressures and any compliances are at the volume of 0 K with zero-point motion, and the mean coefficient is the thermal pressure over three times the modulus there.", "Wavevectors q are in the reciprocal axes of the conventional cell."], "caution": "The crystal's structure or ground state is in some doubt; see the notes after the results.", "values": {"mean_linear_expansion_at_300_K_1e-6_per_K": 8.8, "expansion_by_axis_at_300_K_1e-6_per_K": {"a": 10.8, "b": 10.8, "c": 4.7}, "thermal_pressure_by_axis_at_300_K_MPa_per_K": {"a": 3.1, "b": 3.1, "c": 2.7}, "compliances_at_0_K_per_TPa": {"S11 + S12": 7.52, "S13": -4.59, "S33": 12.2}, "mean_linear_expansion_by_temperature_1e-6_per_K": {"100 K": 6.5, "200 K": 8.3, "300 K": 8.8, "400 K": 9.0, "500 K": 9.1, "700 K": 9.2, "1000 K": 9.3, "1300 K": 9.4}, "mean_linear_expansion_from_300_to_1000_K_1e-6_per_K": 9.1, "fully_quasi_harmonic_expansion_at_300_K_1e-6_per_K": 9.1, "electrons_part_of_expansion_1e-6_per_K": 0.1, "mean_gruneisen_parameter_at_300_K": 1.42, "mean_frequency_by_third_of_the_modes_cm-1": {"lowest": 75, "middle": 138, "highest": 189}, "gruneisen_parameter_by_third_of_the_modes": {"lowest": 1.2, "middle": 1.5, "highest": 1.6}, "part_of_mean_expansion_by_third_of_the_modes_1e-6_per_K": {"lowest": 2.5, "middle": 3.0, "highest": 3.2}, "thermal_pressure_at_300_K_MPa_per_K": 3.0, "zero_point_swelling_percent_of_volume": 0.27, "volume_at_300_K_Å3_per_atom": 19.48, "density_at_300_K_g_per_cm3": 6.99, "static_bulk_modulus_GPa": 113, "bulk_modulus_at_0_K_GPa": 112, "bulk_modulus_at_300_K_GPa": 110, "heat_capacity_at_constant_pressure_at_300_K_J_per_K_mol_atoms": 24.7, "specific_heat_at_300_K_J_per_g_K": 0.301, "electrons_part_of_heat_capacity_J_per_K_mol_atoms": 0.4, "calculated_wavevectors": [{"at": "q = (0, 0, 1/2)", "percent_of_zone": 6.2, "modes_as_cm-1_and_gruneisen_parameter": [[44, 1.4], [44, 1.4], [64, 1.4], [122, 1.5], [122, 1.5], [127, 2.3], [166, 1.5], [166, 1.5], [204, 1.6]]}, {"at": "q = (1/4, 0, 1/4)", "percent_of_zone": 12.5, "modes_as_cm-1_and_gruneisen_parameter": [[61, 0.9], [66, 1.0], [89, 1.4], [107, 1.8], [128, 1.3], [145, 1.5], [146, 1.5], [193, 1.65], [206, 1.7]]}, {"at": "q = (1/4, 0, 3/4)", "percent_of_zone": 12.5, "modes_as_cm-1_and_gruneisen_parameter": [[52, -0.3], [57, 0.1], [70, 1.0], [107, 1.1], [142, 2.1], [153, 1.5], [161, 1.9], [189, 1.53], [191, 1.54]]}, {"at": "q = (1/2, 0, 0)", "percent_of_zone": 12.5, "modes_as_cm-1_and_gruneisen_parameter": [[49, 1.1], [70, 0.3], [98, 0.9], [110, 1.0], [124, 1.9], [144, 1.4], [161, 1.7], [204, 1.82], [210, 1.65]]}, {"at": "q = (1/4, 1/4, 1/2)", "percent_of_zone": 12.5, "modes_as_cm-1_and_gruneisen_parameter": [[62, 0.5], [86, 1.3], [94, 1.2], [112, 1.7], [148, 1.6], [162, 1.6], [181, 1.54], [182, 1.45], [193, 1.59]]}, {"at": "q = (1/4, 1/4, 0)", "percent_of_zone": 6.2, "modes_as_cm-1_and_gruneisen_parameter": [[59, 1.1], [77, 0.9], [99, 1.5], [102, 1.3], [153, 2.0], [158, 1.4], [180, 1.17], [183, 1.63], [200, 1.62]]}, {"at": "q = (1/4, 1/4, 1)", "percent_of_zone": 6.2, "modes_as_cm-1_and_gruneisen_parameter": [[67, 0.4], [82, 1.2], [97, 1.8], [132, 1.7], [141, 1.1], [166, 1.9], [176, 1.31], [180, 1.56], [183, 1.64]]}, {"at": "q = (1/2, 1/4, 1/4)", "percent_of_zone": 25.0, "modes_as_cm-1_and_gruneisen_parameter": [[54, 1.8], [95, 1.6], [103, 1.8], [135, 1.3], [156, 1.3], [160, 1.1], [176, 1.75], [200, 1.64], [204, 1.63]]}, {"at": "q = (1/2, 1/2, 1/2)", "percent_of_zone": 6.2, "modes_as_cm-1_and_gruneisen_parameter": [[69, 2.8], [69, 2.8], [110, 2.6], [143, 0.9], [171, 1.31], [186, 1.4], [186, 1.4], [205, 1.69], [205, 1.69]]}]}, "measured": ["Measured: volume 19.33 Å³/atom (diffraction)."], "structure": {"cell": {"a": 3.218, "c": 11.191}, "sites": [["Zr", "4e", 0, 0, 0.3463], ["Cu", "2a", 0, 0, 0]], "relaxed_in": "r²SCAN", "starting_structure": "a measured one from the Crystallography Open Database"}, "ground_state": {"method": "r²SCAN", "program": "dft", "energy_above_hull_meV_per_atom": 0, "magnetic_order": "none"}, "notes_on_the_results": {"notes": ["As a check, a set that samples the zone more coarsely (3 special wavevectors, in supercells of up to 12 atoms) gives a mean coefficient of 8.7 × 10⁻⁶/K and a mean Grüneisen parameter of 1.40, both at 300 K. Along an axis the two sets' coefficients differ by up to 0.2 × 10⁻⁶/K. Both sets were chosen by the learned potentials PET-MAD and PET-OMat, which give 6.7 and 10.0 × 10⁻⁶/K for the mean coefficient at 300 K, on structures that the potentials relaxed and DFT didn't.", "In the coarser set of wavevectors, the Grüneisen parameters of the groups of modes differ by up to 0.08, and their mean frequencies by up to 1%.", "Modes with a negative Grüneisen parameter cancel under 1% of what the rest adds to the mean coefficient. In the coarser set that share is 1%.", "In DFT the crystal has no imaginary mode at the wavevectors that were calculated for these numbers, near the volume that zero-point motion gives it. The electrons are smeared by 0.25 eV, which can hide an instability that comes from states near the Fermi level. The crystal is stable throughout the zone in the learned potentials PET-MAD and PET-OMat, on structures that the potentials relaxed and DFT didn't. But in the learned potential PET-OMAD, which relaxes the structure in place of DFT, the crystal has an imaginary mode of 25i cm⁻¹ at rest or under a slight strain. None of the distortions that DFT tried, which a separate search in learned potentials chose and which were frozen in with nothing relaxed, lowers its energy by as much as 0.3 meV per atom. If it has a very soft mode after all, so few wavevectors miss what that adds.", "A separate calculation of its harmonic spectrum, by frozen waves, found no imaginary mode at its own wavevectors.", "The remaining notes are on the crystal's structure and ground state.", "Learned potentials relaxed some other structures of this formula and put them higher, and DFT didn't calculate them, so one may still be lower."]}, "run_times": {"this_property": ["The learned potential PET-OMAD, relaxation, and quasi-harmonic phonons in supercells (3-atom unit cell): 44 s on 4 vCPUs (AMD EPYC).", "The learned potential PET-MAD, relaxation, and quasi-harmonic phonons in supercells (3-atom unit cell): 68 s on 4 vCPUs (AMD EPYC).", "The learned potential PET-OMat, relaxation, and quasi-harmonic phonons in supercells (3-atom unit cell): 45 s on 4 vCPUs (AMD EPYC).", "The learned potential PET-MAD, search for soft phonons and shears in small supercells, with nothing relaxed (3-atom unit cell, 18 irreducible q-points): 25 s on 4 vCPUs (AMD EPYC).", "The learned potential PET-OMat, search for soft phonons and shears in small supercells, with nothing relaxed (3-atom unit cell, 18 irreducible q-points): 20 s on 4 vCPUs (AMD EPYC).", "r²SCAN single point, 8 runs: from 11 s (3 atoms, 3,888 k-points) to 28 s (12 atoms, 400 k-points) on 4 vCPUs, summing to 2.5 min.", "r²SCAN single point, 12 runs (3 atoms, 2,352 k-points): 11 to 15 s each on 4 vCPUs (AMD EPYC), summing to 2.9 min.", "r²SCAN single point, 92 runs (12 atoms): from 11 s (120 k-points) to 25 s (144 k-points) on 16 vCPUs (AMD EPYC), summing to 23 min.", "Together these used 6.7 vCPU-hours."]}}